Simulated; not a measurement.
{"formula": "MnPdPtAl", "space_group": "F-43m", "property": "Bader charges", "method": {"name": "r²SCAN, with Bader's analysis of the density", "program": "our DFT code", "known_error": "In our tests on over 100 crystals, our DFT code's and VASP's mean charges of an element differed by 0.01 e in the median, and by about 0.3 e at most, in perchlorates, where our DFT code's match a calculation with all the electrons."}, "notes": ["A Bader charge is not an oxidation state: in a salt it's usually smaller, and in an alloy it also counts how the atoms share the space.", "Our own script averages the atoms' charges, and gives any maximum of the density on a bond between two like atoms of a non-metal or metalloid to those atoms.", "Electrons between the atoms, as in an electride, count as an atom's unless the density has a maximum there.", "The values leave out spin–orbit coupling.", "The remaining notes are on the crystal's structure and ground state.", "r²SCAN can give a metal moments that are too large, or that the real one lacks, and can choose the wrong order."], "caution": "The crystal's structure or ground state is in some doubt; see the notes after the results.", "structure": {"cell": {"a": 6.159}, "sites": [["Mn", "4a", 0, 0, 0], ["Pd", "4c", 0.25, 0.25, 0.25], ["Pt", "4d", 0.75, 0.75, 0.75], ["Al", "4b", 0.5, 0.5, 0.5]], "relaxed_in": "r²SCAN", "starting_structure": "a calculated one from the Alexandria database"}, "values": {"mean_charges_e": {"Mn": 0.96, "Pd": -0.98, "Pt": -1.9, "Al": 1.92}, "mean_basin_volumes_Å3": {"Mn": 10.2, "Pd": 18.5, "Pt": 23.4, "Al": 6.2}}, "ground_state": {"method": "r²SCAN", "program": "our DFT code", "energy_above_hull_meV_per_atom": 25, "magnetic_order": "antiferromagnetic", "kind_of_order_is_decided_in_this_method": false}, "notes_on_the_results": {"notes": ["The remaining notes are on the crystal's structure and ground state.", "The magnetic order is undecided, since the lowest states are too close to rank with confidence.", "In its magnetic order, a distortion strains the crystal by up to 2.3%, which is averaged out in the structure that is given."]}, "run_times": {"this_property": ["Our DFT code, r²SCAN single point with Bader charges (16 atoms, 1,024 k-points, spin-polarised): 54 s on 16 vCPUs (AMD EPYC)."]}}